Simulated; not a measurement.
{"formula": "Ti3MoN4", "space_group": "Pm-3m", "property": "core-level shift in X-ray photoemission", "of": {"line": "N 1s", "reference": "TiN, in space group 225"}, "method": {"name": "r²SCAN without spin–orbit coupling, with a core electron lifted to the Fermi level on one atom in a supercell of 64 atoms, and the valence electrons relaxed (ΔSCF). Our own script subtracts the reference crystal's result", "program": "VASP 6.6.1", "known_error": "In our tests on 43 lines of metals it missed the measured shifts by 0.3 eV on average, and Pd's and Pt's in intermetallics were about 0.6 too high."}, "notes": ["The sites of N are numbered as the structure lists them, and a value without a site is the mean over its atoms.", "A positive shift is a higher binding energy than the reference's. The initial-state part is from the level's depth in the ground state, and the screening part is positive where the hole is screened less well than in the reference. Satellites, vibrations and surfaces are left out.", "The level's depth is from the crystal's own cell, and the screening part from two runs of the supercell with the same settings, with the hole and without. There the hole's atom is a species of its own, and the others may have softer PAW files.", "The reference was calculated at its measured structure."], "values": {"binding_energy_from_the_fermi_level_eV": 397.31, "binding_energy_shift_eV": 0.14, "initial_state_part_eV": 0.26, "screening_part_eV": -0.11, "binding_energy_from_the_fermi_level_by_site_eV": {"N1": 397.18, "N2": 397.36}, "binding_energy_shift_by_site_eV": {"N1": 0.01, "N2": 0.19}, "initial_state_part_by_site_eV": {"N1": 0.03, "N2": 0.33}, "screening_part_by_site_eV": {"N1": -0.02, "N2": -0.14}, "counted_from": "the Fermi level", "reference_counted_from": "the Fermi level"}, "structure": {"cell": {"a": 4.254}, "sites": [["Ti", "3c", 0, 0.5, 0.5], ["Mo", "1a", 0, 0, 0], ["N", "1b", 0.5, 0.5, 0.5], ["N", "3d", 0.5, 0, 0]], "relaxed_in": "r²SCAN", "starting_structure": "an ordered model of a disordered alloy, made by putting other elements into a structure from the Materials Project or the Crystallography Open Database and relaxing it with the learned potential PET-OMat"}, "ground_state": {"method": "r²SCAN", "program": "our DFT code", "energy_above_hull_meV_per_atom": 95, "magnetic_order": "none"}, "run_times": {"this_property": ["VASP, r²SCAN ground state with its core levels, 2 runs: 39 s (8 atoms, 1,024 k-points) and 46 s (2 atoms, 22×22×22 k-mesh) on 16 vCPUs.", "VASP, r²SCAN ΔSCF core-level binding energy from a ground state and a core-hole run, 3 runs: from 6.1 min (54 atoms, 4×4×4 k-mesh) to 12 min (64 atoms, 54 k-points) on 16 vCPUs, summing to 25 min.", "Together these used 7.1 vCPU-hours.", "Its runs, timed or not, include those on its reference."]}}